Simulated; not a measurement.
{"material": "amorphous Lu₁O₁.₀₉N₀.₂₇ on 4H-SiC", "family": "amorphous insulators on GaN and silicon carbide", "design": {"channel": "4H-SiC", "host": "Lu", "guest": null, "share": 0.2, "nitrogen": 0.2}, "what": "one periodic stack of amorphous Lu₁O₁.₀₉N₀.₂₇ and 4H-SiC(0001), with two interfaces", "formula": "Lu41C120H24N13O54Si120", "method": "Quenched from the melt with the learned potential PET-MAD, and partly relaxed in r²SCAN with the channel's inner planes held. The barriers use this stack's line-up, HSE06 edges for the channel, and dielectric-dependent PBE0 edges for the vibrating glass. The channel is two mirrored halves, whose backs are capped with hydrogen and face each other across a gap.", "check_against_measurements": {"summary": "Barriers for holes were compared with 18 photoemission values from three groups, mostly of simple oxides on GaN. A change of insulator within one group's values was 0.63 eV off, against 1.03 eV for predicting no change, but among the metal oxides alone it was hardly better than predicting no change. Barriers for electrons failed the same check (1.6 eV off, no better than no change), and oxynitrides, the interface's own dipole and the other properties are unchecked.", "properties": {"barrier for holes": {"bar": "missed, with an error in a change of 0.63 eV, where 0.5 was allowed and predicting no change gives 1.03", "least_change_taken_as_resolved": "0.65 eV"}}, "failed": {"barrier for electrons": "an error in a change of 1.63 eV, against a bar of 0.50 and 1.60 for predicting no change"}}, "known_limit": "Against 12 measured cases on GaN and SiC, ten of this method's conduction edges were within about 0.8 eV, as often high as low. MgO's was about 3 eV too low, and that of an oxide of Al and Ti 1.5 eV too high. So a change in the barrier for electrons between insulators was no better than predicting none.", "caveats": ["By our own rule, a cell is partly crystallised if its cations' strongest Bragg peak is over half a perfect crystal's. Glassy ones have 0.15 to 0.4 of it, and some lie between.", "The hybrid's gaps of these glasses can miss those of real films by about 2 eV either way. Silica's is 9.9 eV against a measured 8.9 (Afanas'ev and Stesmans, 2000), and MgO's barriers on GaN are 2.3 eV for holes and 0.1 for electrons, against a measured 1.2 and 2.8 (Supardan and colleagues, 2019)."], "quench_ps": 13.8, "partly_crystallised": false, "strongest_bragg_peak_of_the_cations": 0.316, "barriers_ev": {"electrons": -0.804, "holes": 1.439}, "r2scan_gap_at_one_k_point_ev": 2.07, "largest_force_left_ev_angstrom": 0.513, "structure_from_learned_potential": {"lattice_angstrom": [[9.228, 5.328, 0.0], [-9.228, 5.328, 0.0], [0.0, 0.0, 44.895]], "sites_fractional": [["Si", 0.9964, 0.5003, 0.609], ["Si", 0.1592, 0.8306, 0.6092], ["Si", 0.9946, 0.9975, 0.6105], ["Si", 0.16, 0.3348, 0.6113], ["Si", 0.3293, 0.6721, 0.611], ["Si", 0.3256, 0.1687, 0.6116], ["Si", 0.4934, 0.5022, 0.6142], ["Si", 0.6618, 0.8339, 0.61], ["Si", 0.4921, 0.0016, 0.6092], ["Si", 0.6663, 0.3317, 0.611], ["Si", 0.8272, 0.6644, 0.6099], ["Si", 0.8265, 0.1594, 0.6096], ["C", 0.1628, 0.6668, 0.5956], ["C", 0.3255, 0.0013, 0.5963], ["C", 0.1608, 0.1679, 0.597], ["C", 0.3284, 0.5014, 0.5977], ["C", 0.4963, 0.8357, 0.5962], ["C", 0.4974, 0.3343, 0.5988], ["C", 0.6604, 0.6651, 0.5972], ["C", 0.8298, 0.9969, 0.5956], ["C", 0.6627, 0.1657, 0.5961], ["C", 0.8288, 0.499, 0.596], ["C", 0.9937, 0.8313, 0.5961], ["C", 0.9937, 0.3308, 0.5965], ["Si", 0.1663, 0.6667, 0.554], ["Si", 0.3319, 0.0005, 0.5543], ["Si", 0.1658, 0.1671, 0.5547], ["Si", 0.3328, 0.5002, 0.5552], ["Si", 0.4994, 0.8335, 0.5543], ["Si", 0.4996, 0.3338, 0.5554], ["Si", 0.6651, 0.6659, 0.5548], ["Si", 0.8329, 0.9993, 0.554], ["Si", 0.6661, 0.1668, 0.5542], ["Si", 0.8322, 0.4997, 0.5541], ["Si", 0.9987, 0.833, 0.5541], ["Si", 0.9993, 0.3327, 0.5544], ["C", 0.1667, 0.5, 0.5404], ["C", 0.3333, 0.8333, 0.5404], ["C", 0.1667, 1.0, 0.5404], ["C", 0.3333, 0.3333, 0.5404], ["C", 0.5, 0.6667, 0.5404], ["C", 0.5, 0.1667, 0.5404], ["C", 0.6667, 0.5, 0.5404], ["C", 0.8333, 0.8333, 0.5404], ["C", 0.6667, 1.0, 0.5404], ["C", 0.8333, 0.3333, 0.5404], ["C", 0.0, 0.6667, 0.5404], ["C", 0.0, 0.1667, 0.5404], ["Si", 0.1667, 0.5, 0.4982], ["Si", 0.3333, 0.8333, 0.4982], ["Si", 0.1667, 1.0, 0.4982], ["Si", 0.3333, 0.3333, 0.4982], ["Si", 0.5, 0.6667, 0.4982], ["Si", 0.5, 0.1667, 0.4982], ["Si", 0.6667, 0.5, 0.4982], ["Si", 0.8333, 0.8333, 0.4982], ["Si", 0.6667, 1.0, 0.4982], ["Si", 0.8333, 0.3333, 0.4982], ["Si", 0.0, 0.6667, 0.4982], ["Si", 0.0, 0.1667, 0.4982], ["C", 0.1667, 0.6667, 0.4842], ["C", 0.3333, 0.0, 0.4842], ["C", 0.1667, 0.1667, 0.4842], ["C", 0.3333, 0.5, 0.4842], ["C", 0.5, 0.8333, 0.4842], ["C", 0.5, 0.3333, 0.4842], ["C", 0.6667, 0.6667, 0.4842], ["C", 0.8333, 0.0, 0.4842], ["C", 0.6667, 0.1667, 0.4842], ["C", 0.8333, 0.5, 0.4842], ["C", 0.0, 0.8333, 0.4842], ["C", 0.0, 0.3333, 0.4842], ["Si", 0.1667, 0.6667, 0.4421], ["Si", 0.3333, 0.0, 0.4421], ["Si", 0.1667, 0.1667, 0.4421], ["Si", 0.3333, 0.5, 0.4421], ["Si", 0.5, 0.8333, 0.4421], ["Si", 0.5, 0.3333, 0.4421], ["Si", 0.6667, 0.6667, 0.4421], ["Si", 0.8333, 0.0, 0.4421], ["Si", 0.6667, 0.1667, 0.4421], ["Si", 0.8333, 0.5, 0.4421], ["Si", 0.0, 0.8333, 0.4421], ["Si", 0.0, 0.3333, 0.4421], ["C", 1.0, 0.5, 0.4283], ["C", 0.1667, 0.8333, 0.4283], ["C", 0.0, 0.0, 0.4283], ["C", 0.1667, 0.3333, 0.4283], ["C", 0.3333, 0.6667, 0.4283], ["C", 0.3333, 0.1667, 0.4283], ["C", 0.5, 0.5, 0.4283], ["C", 0.6667, 0.8333, 0.4283], ["C", 0.5, 1.0, 0.4283], ["C", 0.6667, 0.3333, 0.4283], ["C", 0.8333, 0.6667, 0.4283], ["C", 0.8333, 0.1667, 0.4283], ["Si", 1.0, 0.5, 0.3861], ["Si", 0.1667, 0.8333, 0.3861], ["Si", 0.0, 0.0, 0.3861], ["Si", 0.1667, 0.3333, 0.3861], ["Si", 0.3333, 0.6667, 0.3861], ["Si", 0.3333, 0.1667, 0.3861], ["Si", 0.5, 0.5, 0.3861], ["Si", 0.6667, 0.8333, 0.3861], ["Si", 0.5, 1.0, 0.3861], ["Si", 0.6667, 0.3333, 0.3861], ["Si", 0.8333, 0.6667, 0.3861], ["Si", 0.8333, 0.1667, 0.3861], ["C", 0.1667, 0.6667, 0.372], ["C", 0.3333, 0.0, 0.372], ["C", 0.1667, 0.1667, 0.372], ["C", 0.3333, 0.5, 0.372], ["C", 0.5, 0.8333, 0.372], ["C", 0.5, 0.3333, 0.372], ["C", 0.6667, 0.6667, 0.372], ["C", 0.8333, 0.0, 0.372], ["C", 0.6667, 0.1667, 0.372], ["C", 0.8333, 0.5, 0.372], ["C", 0.0, 0.8333, 0.372], ["C", 0.0, 0.3333, 0.372], ["H", 0.1667, 0.6667, 0.3482], ["H", 0.3333, 0.0, 0.3482], ["H", 0.1667, 0.1667, 0.3482], ["H", 0.3333, 0.5, 0.3482], ["H", 0.5, 0.8333, 0.3482], ["H", 0.5, 0.3333, 0.3482], ["H", 0.6667, 0.6667, 0.3482], ["H", 0.8333, 0.0, 0.3482], ["H", 0.6667, 0.1667, 0.3482], ["H", 0.8333, 0.5, 0.3482], ["H", 0.0, 0.8333, 0.3482], ["H", 0.0, 0.3333, 0.3482], ["Si", 0.9996, 0.5036, 0.9991], ["Si", 0.1622, 0.835, 1.0], ["Si", 0.0017, 0.0026, 0.0016], ["Si", 0.1684, 0.3336, 0.9979], ["Si", 0.3307, 0.6675, 0.9995], ["Si", 0.3398, 0.1676, 0.0006], ["Si", 0.5023, 0.5004, 0.9995], ["Si", 0.6668, 0.8334, 0.9987], ["Si", 0.4921, 0.9928, 0.0008], ["Si", 0.6657, 0.3321, 0.0012], ["Si", 0.8315, 0.6675, 0.9998], ["Si", 0.8283, 0.1643, 0.9996], ["C", 0.1652, 0.6682, 0.0137], ["C", 0.3307, 0.9979, 0.0149], ["C", 0.1702, 0.1694, 0.0137], ["C", 0.3322, 0.5004, 0.0129], ["C", 0.4993, 0.8309, 0.0136], ["C", 0.5017, 0.3346, 0.0149], ["C", 0.6669, 0.6685, 0.014], ["C", 0.8326, 0.0012, 0.0137], ["C", 0.6622, 0.1623, 0.0139], ["C", 0.8331, 0.5012, 0.0137], ["C", 0.9969, 0.8334, 0.0144], ["C", 0.9987, 0.3329, 0.0122], ["Si", 0.1664, 0.6668, 0.0558], ["Si", 0.3328, 0.9995, 0.0564], ["Si", 0.1676, 0.1678, 0.0559], ["Si", 0.3329, 0.4999, 0.0554], ["Si", 0.4999, 0.8325, 0.0559], ["Si", 0.5003, 0.3337, 0.0563], ["Si", 0.6668, 0.6672, 0.0558], ["Si", 0.8329, 0.0002, 0.056], ["Si", 0.6658, 0.1656, 0.0561], ["Si", 0.8334, 0.5006, 0.0559], ["Si", 0.9993, 0.833, 0.0563], ["Si", 0.0001, 0.3333, 0.0553], ["C", 0.1667, 0.5, 0.07], ["C", 0.3333, 0.8333, 0.07], ["C", 0.1667, 1.0, 0.07], ["C", 0.3333, 0.3333, 0.07], ["C", 0.5, 0.6667, 0.07], ["C", 0.5, 0.1667, 0.07], ["C", 0.6667, 0.5, 0.07], ["C", 0.8333, 0.8333, 0.07], ["C", 0.6667, 1.0, 0.07], ["C", 0.8333, 0.3333, 0.07], ["C", 0.0, 0.6667, 0.07], ["C", 0.0, 0.1667, 0.07], ["Si", 0.1667, 0.5, 0.1122], ["Si", 0.3333, 0.8333, 0.1122], ["Si", 0.1667, 1.0, 0.1122], ["Si", 0.3333, 0.3333, 0.1122], ["Si", 0.5, 0.6667, 0.1122], ["Si", 0.5, 0.1667, 0.1122], ["Si", 0.6667, 0.5, 0.1122], ["Si", 0.8333, 0.8333, 0.1122], ["Si", 0.6667, 1.0, 0.1122], ["Si", 0.8333, 0.3333, 0.1122], ["Si", 0.0, 0.6667, 0.1122], ["Si", 0.0, 0.1667, 0.1122], ["C", 0.1667, 0.6667, 0.1262], ["C", 0.3333, 0.0, 0.1262], ["C", 0.1667, 0.1667, 0.1262], ["C", 0.3333, 0.5, 0.1262], ["C", 0.5, 0.8333, 0.1262], ["C", 0.5, 0.3333, 0.1262], ["C", 0.6667, 0.6667, 0.1262], ["C", 0.8333, 0.0, 0.1262], ["C", 0.6667, 0.1667, 0.1262], ["C", 0.8333, 0.5, 0.1262], ["C", 0.0, 0.8333, 0.1262], ["C", 0.0, 0.3333, 0.1262], ["Si", 0.1667, 0.6667, 0.1683], ["Si", 0.3333, 0.0, 0.1683], ["Si", 0.1667, 0.1667, 0.1683], ["Si", 0.3333, 0.5, 0.1683], ["Si", 0.5, 0.8333, 0.1683], ["Si", 0.5, 0.3333, 0.1683], ["Si", 0.6667, 0.6667, 0.1683], ["Si", 0.8333, 0.0, 0.1683], ["Si", 0.6667, 0.1667, 0.1683], ["Si", 0.8333, 0.5, 0.1683], ["Si", 0.0, 0.8333, 0.1683], ["Si", 0.0, 0.3333, 0.1683], ["C", 1.0, 0.5, 0.1821], ["C", 0.1667, 0.8333, 0.1821], ["C", 0.0, 0.0, 0.1821], ["C", 0.1667, 0.3333, 0.1821], ["C", 0.3333, 0.6667, 0.1821], ["C", 0.3333, 0.1667, 0.1821], ["C", 0.5, 0.5, 0.1821], ["C", 0.6667, 0.8333, 0.1821], ["C", 0.5, 1.0, 0.1821], ["C", 0.6667, 0.3333, 0.1821], ["C", 0.8333, 0.6667, 0.1821], ["C", 0.8333, 0.1667, 0.1821], ["Si", 1.0, 0.5, 0.2243], ["Si", 0.1667, 0.8333, 0.2243], ["Si", 0.0, 0.0, 0.2243], ["Si", 0.1667, 0.3333, 0.2243], ["Si", 0.3333, 0.6667, 0.2243], ["Si", 0.3333, 0.1667, 0.2243], ["Si", 0.5, 0.5, 0.2243], ["Si", 0.6667, 0.8333, 0.2243], ["Si", 0.5, 1.0, 0.2243], ["Si", 0.6667, 0.3333, 0.2243], ["Si", 0.8333, 0.6667, 0.2243], ["Si", 0.8333, 0.1667, 0.2243], ["C", 0.1667, 0.6667, 0.2384], ["C", 0.3333, 0.0, 0.2384], ["C", 0.1667, 0.1667, 0.2384], ["C", 0.3333, 0.5, 0.2384], ["C", 0.5, 0.8333, 0.2384], ["C", 0.5, 0.3333, 0.2384], ["C", 0.6667, 0.6667, 0.2384], ["C", 0.8333, 0.0, 0.2384], ["C", 0.6667, 0.1667, 0.2384], ["C", 0.8333, 0.5, 0.2384], ["C", 0.0, 0.8333, 0.2384], ["C", 0.0, 0.3333, 0.2384], ["H", 0.1667, 0.6667, 0.2622], ["H", 0.3333, 0.0, 0.2622], ["H", 0.1667, 0.1667, 0.2622], ["H", 0.3333, 0.5, 0.2622], ["H", 0.5, 0.8333, 0.2622], ["H", 0.5, 0.3333, 0.2622], ["H", 0.6667, 0.6667, 0.2622], ["H", 0.8333, 0.0, 0.2622], ["H", 0.6667, 0.1667, 0.2622], ["H", 0.8333, 0.5, 0.2622], ["H", 0.0, 0.8333, 0.2622], ["H", 0.0, 0.3333, 0.2622], ["O", 0.2737, 0.5025, 0.8465], ["O", 0.6804, 0.8432, 0.9624], ["Lu", 0.4869, 0.6056, 0.8704], ["Lu", 0.6919, 0.7587, 0.8097], ["Lu", 0.256, 0.6645, 0.806], ["Lu", 0.0011, 0.6572, 0.6769], ["O", 0.3261, 0.6449, 0.7194], ["O", 0.5675, 0.3556, 0.7183], ["Lu", 0.1737, 0.2755, 0.8693], ["Lu", 0.3696, 0.4441, 0.8022], ["Lu", 0.0465, 0.9155, 0.7357], ["O", 0.8345, 0.3143, 0.8242], ["O", 0.3265, 0.6742, 0.9625], ["O", 0.9447, 0.2534, 0.7554], ["N", 0.4887, 0.5076, 0.6527], ["O", 0.2206, 0.358, 0.7111], ["O", 0.0134, 0.3817, 0.8917], ["O", 0.3275, 0.6861, 0.647], ["O", 0.1551, 0.8399, 0.9639], ["Lu", 0.1063, 0.4628, 0.7401], ["Lu", 0.8513, 0.6552, 0.8684], ["N", 0.2644, 0.151, 0.8467], ["N", 0.8376, 0.7866, 0.7687], ["Lu", 0.8105, 0.043, 0.7369], ["Lu", 0.1451, 0.5946, 0.8735], ["Lu", 0.608, 0.9717, 0.6768], ["O", 0.6861, 0.3344, 0.6483], ["O", 0.1386, 0.8226, 0.7067], ["O", 0.6593, 0.3124, 0.9072], ["O", 0.8146, 0.1648, 0.9621], ["N", 0.0274, 0.0386, 0.9001], ["O", 0.5681, 0.1534, 0.848], ["Lu", 0.4667, 0.2464, 0.8778], ["Lu", 0.6691, 0.35, 0.8117], ["Lu", 0.8443, 0.8482, 0.9371], ["O", 0.1523, 0.338, 0.6486], ["O", 0.0716, 0.6381, 0.833], ["N", 0.535, 0.1622, 0.7823], ["Lu", 0.6348, 0.4654, 0.675], ["Lu", 0.625, 0.1405, 0.9364], ["O", 0.4747, 0.976, 0.9639], ["O", 0.0073, 0.0062, 0.9649], ["O", 0.5004, 0.5125, 0.7593], ["O", 0.1498, 0.8232, 0.6457], ["N", 0.3624, 0.018, 0.8998], ["Lu", 0.8129, 0.8327, 0.6774], ["Lu", 0.3603, 0.5184, 0.938], ["O", 0.055, 0.7221, 0.8914], ["O", 0.441, 0.986, 0.7044], ["Lu", 0.2957, 0.8148, 0.7344], ["N", 0.3783, 0.3919, 0.898], ["O", 0.2755, 0.2326, 0.7822], ["O", 0.1335, 0.9364, 0.7831], ["Lu", 0.8593, 0.3128, 0.6745], ["Lu", 0.8371, 0.9818, 0.8692], ["O", 0.8077, 0.6467, 0.7025], ["Lu", 0.2955, 0.8312, 0.9347], ["O", 0.1807, 0.4456, 0.7883], ["O", 0.9995, 0.5061, 0.9626], ["N", 0.9515, 0.0071, 0.7087], ["Lu", 0.9891, 0.3388, 0.9395], ["Lu", 0.7211, 0.569, 0.7462], ["Lu", 0.1233, 0.1629, 0.68], ["O", 0.6498, 0.8301, 0.708], ["Lu", 0.3169, 0.5257, 0.6744], ["O", 0.9886, 0.4873, 0.7047], ["O", 0.3583, 0.7138, 0.895], ["O", 0.3077, 0.1658, 0.6484], ["Lu", 0.5765, 0.9888, 0.7984], ["Lu", 0.1904, 0.1513, 0.9388], ["O", 0.5347, 0.9259, 0.7534], ["O", 0.6653, 0.8441, 0.6464], ["O", 0.9939, 0.5019, 0.6452], ["O", 0.3726, 0.8911, 0.8245], ["Lu", 0.3307, 0.0768, 0.8061], ["O", 0.8142, 0.1408, 0.6459], ["N", 0.1694, 0.3312, 0.9584], ["O", 0.7961, 0.013, 0.7951], ["O", 0.5626, 0.5467, 0.8303], ["O", 0.3528, 0.1631, 0.9647], ["O", 0.9834, 0.1561, 0.8403], ["O", 0.7196, 0.685, 0.9005], ["Lu", 0.0039, 0.0093, 0.8062], ["O", 0.4801, 0.0093, 0.6454], ["N", 0.9042, 0.839, 0.8387], ["O", 0.9904, 0.9905, 0.6471], ["Lu", 0.4864, 0.9427, 0.8694], ["O", 0.8019, 0.5019, 0.7804], ["Lu", 0.9891, 0.6983, 0.7941], ["Lu", 0.6657, 0.4864, 0.9361], ["Lu", 0.9674, 0.2713, 0.8009], ["O", 0.4784, 0.715, 0.7934], ["O", 0.8259, 0.6589, 0.647], ["Lu", 0.785, 0.2854, 0.8706], ["Lu", 0.5172, 0.7164, 0.7443], ["O", 0.8291, 0.6697, 0.9624], ["O", 0.6693, 0.326, 0.9647], ["O", 0.7065, 0.0726, 0.8936], ["O", 0.2499, 0.1057, 0.7117], ["O", 0.7189, 0.4416, 0.8569], ["N", 0.7379, 0.1515, 0.7071], ["Lu", 0.3006, 0.9939, 0.6736], ["Lu", 0.3507, 0.2986, 0.7372], ["N", 0.511, 0.4991, 0.9621], ["Lu", 0.15, 0.9524, 0.8762], ["Lu", 0.5769, 0.16, 0.7331], ["N", 0.1436, 0.6734, 0.7673], ["O", 0.6154, 0.8367, 0.851]]}, "structure_after_r2scan": {"lattice_angstrom": [[9.228, 5.328, 0.0], [-9.228, 5.328, 0.0], [0.0, 0.0, 44.895]], "sites_fractional": [["Si", 0.9953, 0.4977, 0.6088], ["Si", 0.1643, 0.8317, 0.6098], ["Si", 0.9998, 0.0002, 0.6108], ["Si", 0.1641, 0.3328, 0.6119], ["Si", 0.3309, 0.6683, 0.6115], ["Si", 0.3315, 0.1655, 0.6114], ["Si", 0.4993, 0.4991, 0.6143], ["Si", 0.6686, 0.8319, 0.6106], ["Si", 0.4994, 0.9982, 0.609], ["Si", 0.6653, 0.3283, 0.6101], ["Si", 0.8327, 0.6639, 0.61], ["Si", 0.8285, 0.1601, 0.6084], ["C", 0.1642, 0.6652, 0.5963], ["C", 0.3315, 0.9991, 0.5966], ["C", 0.1662, 0.1678, 0.5975], ["C", 0.3317, 0.4993, 0.5986], ["C", 0.5, 0.8312, 0.5967], ["C", 0.4983, 0.3321, 0.5979], ["C", 0.6651, 0.6637, 0.5974], ["C", 0.8336, 0.9972, 0.5956], ["C", 0.6647, 0.164, 0.5952], ["C", 0.8301, 0.4975, 0.5957], ["C", 0.9985, 0.8327, 0.5967], ["C", 0.9982, 0.3308, 0.5968], ["Si", 0.1664, 0.6665, 0.5543], ["Si", 0.333, 0.0001, 0.5544], ["Si", 0.1667, 0.1673, 0.5548], ["Si", 0.3333, 0.4996, 0.5554], ["Si", 0.5001, 0.8325, 0.5546], ["Si", 0.4995, 0.3334, 0.5552], ["Si", 0.6659, 0.6656, 0.555], ["Si", 0.8334, 0.999, 0.5541], ["Si", 0.6661, 0.1663, 0.5538], ["Si", 0.8323, 0.4996, 0.554], ["Si", 0.9994, 0.8332, 0.5544], ["Si", 0.0002, 0.3329, 0.5543], ["C", 0.1667, 0.5, 0.5404], ["C", 0.3333, 0.8333, 0.5404], ["C", 0.1667, 1.0, 0.5404], ["C", 0.3333, 0.3333, 0.5404], ["C", 0.5, 0.6667, 0.5404], ["C", 0.5, 0.1667, 0.5404], ["C", 0.6667, 0.5, 0.5404], ["C", 0.8333, 0.8333, 0.5404], ["C", 0.6667, 1.0, 0.5404], ["C", 0.8333, 0.3333, 0.5404], ["C", 0.0, 0.6667, 0.5404], ["C", 0.0, 0.1667, 0.5404], ["Si", 0.1667, 0.5, 0.4982], ["Si", 0.3333, 0.8333, 0.4982], ["Si", 0.1667, 1.0, 0.4982], ["Si", 0.3333, 0.3333, 0.4982], ["Si", 0.5, 0.6667, 0.4982], ["Si", 0.5, 0.1667, 0.4982], ["Si", 0.6667, 0.5, 0.4982], ["Si", 0.8333, 0.8333, 0.4982], ["Si", 0.6667, 1.0, 0.4982], ["Si", 0.8333, 0.3333, 0.4982], ["Si", 0.0, 0.6667, 0.4982], ["Si", 0.0, 0.1667, 0.4982], ["C", 0.1667, 0.6667, 0.4842], ["C", 0.3333, 0.0, 0.4842], ["C", 0.1667, 0.1667, 0.4842], ["C", 0.3333, 0.5, 0.4842], ["C", 0.5, 0.8333, 0.4842], ["C", 0.5, 0.3333, 0.4842], ["C", 0.6667, 0.6667, 0.4842], ["C", 0.8333, 0.0, 0.4842], ["C", 0.6667, 0.1667, 0.4842], ["C", 0.8333, 0.5, 0.4842], ["C", 0.0, 0.8333, 0.4842], ["C", 0.0, 0.3333, 0.4842], ["Si", 0.1667, 0.6667, 0.4421], ["Si", 0.3333, 0.0, 0.4421], ["Si", 0.1667, 0.1667, 0.4421], ["Si", 0.3333, 0.5, 0.4421], ["Si", 0.5, 0.8333, 0.4421], ["Si", 0.5, 0.3333, 0.4421], ["Si", 0.6667, 0.6667, 0.4421], ["Si", 0.8333, 0.0, 0.4421], ["Si", 0.6667, 0.1667, 0.4421], ["Si", 0.8333, 0.5, 0.4421], ["Si", 0.0, 0.8333, 0.4421], ["Si", 0.0, 0.3333, 0.4421], ["C", 1.0, 0.5, 0.4283], ["C", 0.1667, 0.8333, 0.4283], ["C", 0.0, 0.0, 0.4283], ["C", 0.1667, 0.3333, 0.4283], ["C", 0.3333, 0.6667, 0.4283], ["C", 0.3333, 0.1667, 0.4283], ["C", 0.5, 0.5, 0.4283], ["C", 0.6667, 0.8333, 0.4283], ["C", 0.5, 1.0, 0.4283], ["C", 0.6667, 0.3333, 0.4283], ["C", 0.8333, 0.6667, 0.4283], ["C", 0.8333, 0.1667, 0.4283], ["Si", 1.0, 0.5, 0.3861], ["Si", 0.1667, 0.8333, 0.3861], ["Si", 0.0, 0.0, 0.3861], ["Si", 0.1667, 0.3333, 0.3861], ["Si", 0.3333, 0.6667, 0.3861], ["Si", 0.3333, 0.1667, 0.3861], ["Si", 0.5, 0.5, 0.3861], ["Si", 0.6667, 0.8333, 0.3861], ["Si", 0.5, 1.0, 0.3861], ["Si", 0.6667, 0.3333, 0.3861], ["Si", 0.8333, 0.6667, 0.3861], ["Si", 0.8333, 0.1667, 0.3861], ["C", 0.1667, 0.6667, 0.372], ["C", 0.3333, 0.0, 0.372], ["C", 0.1667, 0.1667, 0.372], ["C", 0.3333, 0.5, 0.372], ["C", 0.5, 0.8333, 0.372], ["C", 0.5, 0.3333, 0.372], ["C", 0.6667, 0.6667, 0.372], ["C", 0.8333, 0.0, 0.372], ["C", 0.6667, 0.1667, 0.372], ["C", 0.8333, 0.5, 0.372], ["C", 0.0, 0.8333, 0.372], ["C", 0.0, 0.3333, 0.372], ["H", 0.1667, 0.6667, 0.3482], ["H", 0.3333, 0.0, 0.3482], ["H", 0.1667, 0.1667, 0.3482], ["H", 0.3333, 0.5, 0.3482], ["H", 0.5, 0.8333, 0.3482], ["H", 0.5, 0.3333, 0.3482], ["H", 0.6667, 0.6667, 0.3482], ["H", 0.8333, 0.0, 0.3482], ["H", 0.6667, 0.1667, 0.3482], ["H", 0.8333, 0.5, 0.3482], ["H", 0.0, 0.8333, 0.3482], ["H", 0.0, 0.3333, 0.3482], ["Si", 0.9999, 0.5028, 0.9987], ["Si", 0.1635, 0.8353, 0.9997], ["Si", 0.0001, 0.0012, 0.002], ["Si", 0.1682, 0.334, 0.9983], ["Si", 0.3314, 0.6682, 0.9996], ["Si", 0.3409, 0.1671, 0.0007], ["Si", 0.5025, 0.5012, 0.0001], ["Si", 0.6661, 0.8334, 0.9992], ["Si", 0.4942, 0.9944, 0.0008], ["Si", 0.6656, 0.3326, 0.0008], ["Si", 0.8317, 0.6677, 0.9998], ["Si", 0.8286, 0.1647, 0.9994], ["C", 0.1652, 0.668, 0.0134], ["C", 0.3317, 0.9978, 0.0148], ["C", 0.17, 0.1685, 0.0134], ["C", 0.3324, 0.5009, 0.0131], ["C", 0.4994, 0.8316, 0.0138], ["C", 0.502, 0.3348, 0.0149], ["C", 0.6675, 0.6689, 0.0142], ["C", 0.8322, 0.0014, 0.0138], ["C", 0.6632, 0.1638, 0.0137], ["C", 0.8333, 0.5011, 0.0133], ["C", 0.9976, 0.833, 0.0142], ["C", 0.9987, 0.3327, 0.0123], ["Si", 0.1663, 0.6668, 0.0557], ["Si", 0.3329, 0.9993, 0.0563], ["Si", 0.1677, 0.1676, 0.0559], ["Si", 0.3328, 0.5001, 0.0556], ["Si", 0.4998, 0.8325, 0.056], ["Si", 0.5004, 0.3336, 0.0563], ["Si", 0.6669, 0.6672, 0.056], ["Si", 0.8327, 0.0002, 0.056], ["Si", 0.6658, 0.1659, 0.056], ["Si", 0.8334, 0.5005, 0.0558], ["Si", 0.9993, 0.8327, 0.0562], ["Si", 1.0, 0.3331, 0.0553], ["C", 0.1667, 0.5, 0.07], ["C", 0.3333, 0.8333, 0.07], ["C", 0.1667, 1.0, 0.07], ["C", 0.3333, 0.3333, 0.07], ["C", 0.5, 0.6667, 0.07], ["C", 0.5, 0.1667, 0.07], ["C", 0.6667, 0.5, 0.07], ["C", 0.8333, 0.8333, 0.07], ["C", 0.6667, 1.0, 0.07], ["C", 0.8333, 0.3333, 0.07], ["C", 0.0, 0.6667, 0.07], ["C", 0.0, 0.1667, 0.07], ["Si", 0.1667, 0.5, 0.1122], ["Si", 0.3333, 0.8333, 0.1122], ["Si", 0.1667, 1.0, 0.1122], ["Si", 0.3333, 0.3333, 0.1122], ["Si", 0.5, 0.6667, 0.1122], ["Si", 0.5, 0.1667, 0.1122], ["Si", 0.6667, 0.5, 0.1122], ["Si", 0.8333, 0.8333, 0.1122], ["Si", 0.6667, 1.0, 0.1122], ["Si", 0.8333, 0.3333, 0.1122], ["Si", 0.0, 0.6667, 0.1122], ["Si", 0.0, 0.1667, 0.1122], ["C", 0.1667, 0.6667, 0.1262], ["C", 0.3333, 0.0, 0.1262], ["C", 0.1667, 0.1667, 0.1262], ["C", 0.3333, 0.5, 0.1262], ["C", 0.5, 0.8333, 0.1262], ["C", 0.5, 0.3333, 0.1262], ["C", 0.6667, 0.6667, 0.1262], ["C", 0.8333, 0.0, 0.1262], ["C", 0.6667, 0.1667, 0.1262], ["C", 0.8333, 0.5, 0.1262], ["C", 0.0, 0.8333, 0.1262], ["C", 0.0, 0.3333, 0.1262], ["Si", 0.1667, 0.6667, 0.1683], ["Si", 0.3333, 0.0, 0.1683], ["Si", 0.1667, 0.1667, 0.1683], ["Si", 0.3333, 0.5, 0.1683], ["Si", 0.5, 0.8333, 0.1683], ["Si", 0.5, 0.3333, 0.1683], ["Si", 0.6667, 0.6667, 0.1683], ["Si", 0.8333, 0.0, 0.1683], ["Si", 0.6667, 0.1667, 0.1683], ["Si", 0.8333, 0.5, 0.1683], ["Si", 0.0, 0.8333, 0.1683], ["Si", 0.0, 0.3333, 0.1683], ["C", 1.0, 0.5, 0.1821], ["C", 0.1667, 0.8333, 0.1821], ["C", 0.0, 0.0, 0.1821], ["C", 0.1667, 0.3333, 0.1821], ["C", 0.3333, 0.6667, 0.1821], ["C", 0.3333, 0.1667, 0.1821], ["C", 0.5, 0.5, 0.1821], ["C", 0.6667, 0.8333, 0.1821], ["C", 0.5, 1.0, 0.1821], ["C", 0.6667, 0.3333, 0.1821], ["C", 0.8333, 0.6667, 0.1821], ["C", 0.8333, 0.1667, 0.1821], ["Si", 1.0, 0.5, 0.2243], ["Si", 0.1667, 0.8333, 0.2243], ["Si", 0.0, 0.0, 0.2243], ["Si", 0.1667, 0.3333, 0.2243], ["Si", 0.3333, 0.6667, 0.2243], ["Si", 0.3333, 0.1667, 0.2243], ["Si", 0.5, 0.5, 0.2243], ["Si", 0.6667, 0.8333, 0.2243], ["Si", 0.5, 1.0, 0.2243], ["Si", 0.6667, 0.3333, 0.2243], ["Si", 0.8333, 0.6667, 0.2243], ["Si", 0.8333, 0.1667, 0.2243], ["C", 0.1667, 0.6667, 0.2384], ["C", 0.3333, 0.0, 0.2384], ["C", 0.1667, 0.1667, 0.2384], ["C", 0.3333, 0.5, 0.2384], ["C", 0.5, 0.8333, 0.2384], ["C", 0.5, 0.3333, 0.2384], ["C", 0.6667, 0.6667, 0.2384], ["C", 0.8333, 0.0, 0.2384], ["C", 0.6667, 0.1667, 0.2384], ["C", 0.8333, 0.5, 0.2384], ["C", 0.0, 0.8333, 0.2384], ["C", 0.0, 0.3333, 0.2384], ["H", 0.1667, 0.6667, 0.2622], ["H", 0.3333, 0.0, 0.2622], ["H", 0.1667, 0.1667, 0.2622], ["H", 0.3333, 0.5, 0.2622], ["H", 0.5, 0.8333, 0.2622], ["H", 0.5, 0.3333, 0.2622], ["H", 0.6667, 0.6667, 0.2622], ["H", 0.8333, 0.0, 0.2622], ["H", 0.6667, 0.1667, 0.2622], ["H", 0.8333, 0.5, 0.2622], ["H", 0.0, 0.8333, 0.2622], ["H", 0.0, 0.3333, 0.2622], ["O", 0.3208, 0.5138, 0.8459], ["O", 0.6769, 0.8418, 0.9628], ["Lu", 0.5245, 0.6234, 0.8714], ["Lu", 0.758, 0.7756, 0.8088], ["Lu", 0.3209, 0.6814, 0.8056], ["Lu", 0.0424, 0.6579, 0.6776], ["O", 0.3914, 0.6524, 0.7213], ["O", 0.6118, 0.3586, 0.7177], ["Lu", 0.2084, 0.298, 0.8699], ["Lu", 0.4296, 0.4605, 0.8034], ["Lu", 0.0892, 0.9049, 0.7368], ["O", 0.81, 0.2301, 0.8226], ["O", 0.3296, 0.6748, 0.9624], ["O", 0.0019, 0.2635, 0.758], ["N", 0.5003, 0.4999, 0.653], ["O", 0.2662, 0.3579, 0.7128], ["O", 0.0358, 0.3839, 0.8902], ["O", 0.3231, 0.6735, 0.6478], ["O", 0.1606, 0.8419, 0.9635], ["Lu", 0.1707, 0.4731, 0.7412], ["Lu", 0.8657, 0.6634, 0.8692], ["N", 0.2772, 0.1493, 0.8478], ["N", 0.8792, 0.7619, 0.7693], ["Lu", 0.8645, 0.0555, 0.7372], ["Lu", 0.1669, 0.6016, 0.8734], ["Lu", 0.6576, 0.9938, 0.6754], ["O", 0.6715, 0.3239, 0.6464], ["O", 0.1931, 0.8229, 0.7072], ["O", 0.6812, 0.3309, 0.9045], ["O", 0.8156, 0.166, 0.9618], ["N", 0.0425, 0.0506, 0.9003], ["O", 0.5763, 0.1862, 0.8476], ["Lu", 0.4693, 0.2391, 0.8804], ["Lu", 0.7116, 0.3526, 0.81], ["Lu", 0.8384, 0.8485, 0.9376], ["O", 0.1552, 0.3324, 0.6507], ["O", 0.1285, 0.6308, 0.8297], ["N", 0.5752, 0.1701, 0.7803], ["Lu", 0.6641, 0.4706, 0.6734], ["Lu", 0.6269, 0.1474, 0.9358], ["O", 0.4827, 0.9808, 0.9638], ["O", 0.0021, 0.0026, 0.9652], ["O", 0.5572, 0.5125, 0.7604], ["O", 0.1636, 0.8311, 0.6466], ["N", 0.3884, 0.0227, 0.901], ["Lu", 0.8497, 0.8371, 0.6773], ["Lu", 0.3624, 0.5181, 0.9381], ["O", 0.0755, 0.7273, 0.8899], ["O", 0.4955, 0.0026, 0.7046], ["Lu", 0.36, 0.8259, 0.7343], ["N", 0.4078, 0.4073, 0.8988], ["O", 0.3294, 0.2438, 0.7855], ["O", 0.1807, 0.9443, 0.7853], ["Lu", 0.9546, 0.318, 0.6734], ["Lu", 0.8736, 0.0117, 0.8667], ["O", 0.8619, 0.6514, 0.7038], ["Lu", 0.306, 0.8353, 0.9352], ["O", 0.2411, 0.4603, 0.7882], ["O", 0.0002, 0.5012, 0.9621], ["N", 0.0011, 0.0045, 0.7105], ["Lu", 0.9912, 0.3355, 0.9387], ["Lu", 0.7732, 0.5534, 0.7464], ["Lu", 0.169, 0.1638, 0.6814], ["O", 0.7013, 0.8505, 0.7075], ["Lu", 0.3417, 0.5314, 0.6763], ["O", 0.0894, 0.5062, 0.7005], ["O", 0.3836, 0.7278, 0.8934], ["O", 0.3192, 0.1541, 0.6484], ["Lu", 0.6445, 0.013, 0.7992], ["Lu", 0.1859, 0.1482, 0.9409], ["O", 0.6044, 0.9407, 0.7542], ["O", 0.6851, 0.8419, 0.6471], ["O", 0.9836, 0.492, 0.6453], ["O", 0.433, 0.9083, 0.8237], ["Lu", 0.3851, 0.0866, 0.8089], ["O", 0.8192, 0.148, 0.6446], ["N", 0.1705, 0.3326, 0.9587], ["O", 0.8547, 0.0089, 0.7944], ["O", 0.6245, 0.5636, 0.8346], ["O", 0.3551, 0.1634, 0.9647], ["O", 0.0316, 0.1874, 0.8386], ["O", 0.7262, 0.6806, 0.9015], ["Lu", 0.0778, 0.0439, 0.8097], ["O", 0.5003, 0.9986, 0.6454], ["N", 0.9547, 0.8622, 0.8419], ["O", 0.0044, 0.0045, 0.6475], ["Lu", 0.5128, 0.9475, 0.8701], ["O", 0.8716, 0.4824, 0.7786], ["Lu", 0.0408, 0.7, 0.7939], ["Lu", 0.6618, 0.4893, 0.9358], ["Lu", 0.0141, 0.3107, 0.802], ["O", 0.5384, 0.7182, 0.7934], ["O", 0.8388, 0.6596, 0.6473], ["Lu", 0.8049, 0.2919, 0.8704], ["Lu", 0.5874, 0.7267, 0.7449], ["O", 0.8279, 0.6715, 0.9623], ["O", 0.6668, 0.3275, 0.964], ["O", 0.7264, 0.084, 0.8933], ["O", 0.2967, 0.1073, 0.7128], ["O", 0.8296, 0.4775, 0.8494], ["N", 0.8057, 0.1745, 0.7068], ["Lu", 0.3381, 0.9939, 0.6741], ["Lu", 0.3982, 0.2969, 0.7392], ["N", 0.5108, 0.5021, 0.9627], ["Lu", 0.1576, 0.9573, 0.8772], ["Lu", 0.6357, 0.1748, 0.732], ["N", 0.2043, 0.6881, 0.767], ["O", 0.654, 0.8552, 0.8516]]}, "definitions": "The barrier for holes is the channel's valence edge less the insulator's, and that for electrons is the insulator's conduction edge less the channel's. By our own rule, the glass's valence edge passes over one filled level for every 20 anions, which in oxides usually puts it 0.2 to 0.7 eV under the highest, and with nitrogen can put it further. Its conduction edge passes over up to as many empty levels that are spread over fewer than ten atoms.", "run_times": ["r²SCAN and HSE06 on the channel's crystal (8 atoms): 8 s on 16 vCPUs (Intel Xeon).", "melt, quench and vibrations of the glass with PET-MAD, 6 runs (104 atoms): 1,142 to 2,724 s each on 4 vCPUs (AMD EPYC, Intel Xeon).", "r²SCAN relaxation of the glass in the DFT code, 6 runs (104 atoms): 261 to 567 s each on 16 vCPUs (AMD EPYC, Intel Xeon).", "levels of the glass in the DFT code, once with HSE06 and twice with dielectric-dependent PBE0, 6 runs (104 atoms): 663 to 1,160 s each on 16 vCPUs (AMD EPYC, Intel Xeon).", "melt and quench of the insulator on the channel with PET-MAD, 10 runs (276 atoms): 730 to 1,706 s each on 16 vCPUs (AMD EPYC, Intel Xeon).", "r²SCAN relaxation of the stack in the DFT code, 10 runs (372 atoms): 313 to 603 s each on 16 vCPUs (AMD EPYC, Intel Xeon)."]}